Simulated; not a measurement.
{"material": "Fm-3m Cu(111) on Fd-3m ScNi₂(111)", "family": "joints between two conductors", "design": {"substrate": "ScNi2", "film": "Cu", "fit": 1}, "method": "One abrupt interface between two stoichiometric slabs in vacuum, at 0 K, with the film strained to the substrate. Indices are on the axes of each space group's standard setting. Each crystal was relaxed beforehand in r²SCAN+rVV10 in VASP. The learned potential PET-MAD ranked its faces and endings, and with D3 chose the arrangement, and but for magnetic metals and some other magnets set the film's thinning and inner displacements and each slab's far face, which DFT holds as they are. r²SCAN+rVV10 in our DFT code (PAW, 480 eV, dipole correction) relaxed up to 6 Å on each side of the interface, and the same atoms of each slab alone, for up to three pairs of endings. The values are those of the pair with the highest work of separation less the cost of its two cuts, which is the potential's less what the bare slabs gain in DFT.", "check_against_measurements": {"summary": "The works were compared with published values for 30 pairs. The 6 pairs of solid elements, whose values rest on estimated surface energies, were 0.27 J/m² off (root mean square), but the 24 of a metal on a carbide, nitride or boride, mostly measured as liquid drops and then raised by 28% (the median by which the solid metals' calculated surface energies exceed their liquids' measured surface tensions), were 1.3 J/m² too high on average, and their differences hardly beat predicting none (1.15 against 1.26 J/m²). The work functions of 41 faces, nearly all of elements, were 0.31 eV off, and 0.11 eV too low on average. Works between other compounds, and the distance, are unchecked. About a fifth of the library was added after this comparison: most of its magnets, ordered alloys and semimetals, every crystal of over 24 atoms, and those with Pr, Nd or a noble gas.", "properties": {"work of separation": {"bar": "missed, with an error in a change of 1.18 J/m², against a bar of 0.45 and 1.44 for predicting no change", "least_change_taken_as_resolved": "1.45 J/m²"}, "contact potential": {"bar": "missed, with an error in a change of 0.41 eV, against a bar of 0.30 and 0.82 for predicting no change", "least_change_taken_as_resolved": "0.45 eV"}}}, "warnings": ["Nothing tests how far the two crystals would react in time, or whether this interface could be grown. Other faces, endings or oxygen contents can give very different values."], "substrate": {"formula": "ScNi2", "space_group": "Fd-3m", "lattice_lengths_A": [6.838, 6.838, 6.838], "face": "(111)", "cells_in_the_ending": 1, "outer_planes_before_relaxing": "Ni₃, Sc at 1.5 Å, Ni at 2.0 Å, Sc at 2.5 Å", "on_the_relaxed_bare_face": "each element's outermost atom lies at a depth of 0.0 Å for Ni and 1.1 Å for Sc", "bare_work_function_eV": 4.78}, "film": {"formula": "Cu", "space_group": "Fm-3m", "lattice_lengths_A": [3.569, 3.569, 3.569], "face": "(111)", "cells_in_the_ending": 1, "outer_planes_before_relaxing": "Cu, Cu at 2.1 Å", "note": "The lattice lengths are the unstrained crystal's, and the bare levels the strained film's.", "bare_work_function_eV": 5.13}, "fit": "4 cells of Cu(111) on 1 of ScNi₂(111), with [01-1] along [10-1], in 20.2 Å² and 42 atoms; the film is strained by −4.2% and −4.2% in the plane and +2.5% along its normal", "values": {"work_of_separation_J_per_m2": 3.89, "shortest_distance_across_A": 2.45, "contact_potential_eV": 0.36}, "standard_errors": {}, "definitions": {"work_of_separation_J_per_m2": "The energy to part the interface into two relaxed slabs, with the film still strained.", "shortest_distance_across_A": "The shortest distance between an atom of the substrate and one of the film.", "contact_potential_eV": "The film's work function less the substrate's, on the bare faces that join."}, "search": ["the learned potential PET-MAD, with D3's dispersion, relaxed 48 placings of 3 pairs of endings, and has a work of separation of 4.27 J/m² for this one", "ScNi₂ ends, before relaxing and in one cell of its face, in Ni₃, Sc at 1.5 Å, Ni at 2.0 Å, Sc at 2.5 Å"], "other_endings": ["in the same DFT with ScNi₂ ending in Sc, Ni at 0.5 Å, Sc at 1.0 Å, Ni₃ at 2.5 Å, which ranks 0.33 J/m² behind: contact potential +1.36 eV and work of separation 3.54 J/m², with a bare work function of 3.78 eV for ScNi₂ and Cu–Sc nearest across (its joined cell's furthest atom, of Cu, moved 0.38 Å)", "in the same DFT with ScNi₂ ending in Sc, Ni₃ at 1.5 Å, Sc at 3.0 Å, which ranks 0.95 J/m² behind: contact potential +2.37 eV and work of separation 3.11 J/m², with a bare work function of 2.76 eV for ScNi₂ and Cu–Ni nearest across (its joined cell's furthest atom, of Cu, moved 2.63 Å; less sure, for a rearranged joined cell)"], "bonding": "shortest distance across 2.45 Å (Cu–Ni, the film's atom first); contacts within 1.17 times their covalent radii and 0.7 Å of both atoms' shortest: Cu–Ni 44.5 per nm² at 2.45–2.47 Å", "structure": {"cell_A": [[4.835, 0.0, 0.0], [-2.418, 4.187, 0.0], [0.0, 0.0, 35.84]], "symbols": "Sc Ni Sc Ni Ni Ni Sc Ni Sc Ni Ni Ni Sc Ni Sc Ni Ni Ni Cu Cu Cu Cu Cu Cu Cu Cu Cu Cu Cu Cu Cu Cu Cu Cu Cu Cu Cu Cu Cu Cu Cu Cu", "substrate_atoms": 18, "positions_from_the_learned_potential_A": [[2.42, 4.18, 6.59], [0.0, 2.79, 7.09], [2.42, 1.39, 7.66], [-1.21, 3.49, 9.03], [1.21, 3.49, 9.03], [0.0, 1.39, 9.03], [2.42, 1.4, 10.57], [4.83, 0.0, 11.01], [0.0, 2.79, 11.51], [3.63, 0.7, 12.96], [1.19, 0.7, 12.96], [2.41, 2.8, 12.96], [-0.0, 2.8, 14.47], [2.41, 1.4, 14.88], [-0.0, 0.01, 15.77], [1.19, 2.1, 16.79], [-1.2, 2.1, 16.79], [-0.0, 4.18, 16.79], [-1.21, 2.11, 29.25], [-1.21, 3.51, 27.15], [2.41, 2.82, 25.07], [3.61, 2.11, 22.98], [-1.22, 3.5, 20.9], [2.41, 2.81, 18.8], [2.41, 0.02, 29.25], [2.41, 1.41, 27.15], [1.2, 0.72, 25.07], [2.41, 0.02, 22.98], [2.4, 1.41, 20.89], [1.19, 0.7, 18.8], [1.2, 2.11, 29.25], [1.2, 3.51, 27.15], [-0.01, 2.82, 25.07], [1.2, 2.11, 22.98], [1.2, 3.5, 20.9], [-0.01, 2.8, 18.83], [-0.0, 0.02, 29.25], [-0.0, 1.41, 27.15], [3.62, 0.72, 25.07], [-0.01, 0.02, 22.99], [-0.01, 1.41, 20.9], [3.63, 0.7, 18.8]], "relaxed_positions_A": [[2.42, 4.18, 6.59], [0.0, 2.79, 7.09], [2.42, 1.39, 7.66], [-1.21, 3.49, 9.03], [1.21, 3.49, 9.03], [0.0, 1.39, 9.03], [2.42, 1.4, 10.57], [4.83, 0.0, 11.01], [0.0, 2.79, 11.51], [3.63, 0.69, 12.98], [1.2, 0.69, 12.98], [2.42, 2.8, 12.98], [0.0, 2.79, 14.46], [2.42, 1.4, 14.91], [0.0, 0.0, 15.78], [1.2, 2.1, 16.81], [-1.19, 2.1, 16.81], [0.0, 4.17, 16.81], [-1.17, 2.07, 29.34], [-1.17, 3.47, 27.25], [2.45, 2.78, 25.16], [3.64, 2.09, 23.05], [-1.22, 3.5, 20.94], [2.41, 2.81, 18.82], [2.46, -0.02, 29.34], [2.46, 1.38, 27.25], [1.24, 0.69, 25.16], [2.43, -0.0, 23.05], [2.41, 1.4, 20.93], [1.19, 0.7, 18.82], [1.25, 2.07, 29.34], [1.25, 3.47, 27.25], [0.03, 2.78, 25.16], [1.22, 2.09, 23.05], [1.2, 3.5, 20.93], [-0.01, 2.8, 18.85], [0.04, -0.02, 29.34], [0.04, 1.38, 27.25], [3.66, 0.69, 25.16], [0.01, -0.0, 23.05], [-0.01, 1.4, 20.93], [3.63, 0.7, 18.82]], "largest_force_eV_per_A": 0.009}, "run_times": ["structure search with the learned potential PET-MAD and D3 (42 atoms): 108 s on 16 vCPUs (AMD EPYC).", "r²SCAN+rVV10 relaxation of a slab in our DFT code, 7 runs (18 to 42 atoms): 22 to 123 s each on 16 vCPUs (AMD EPYC).", "r²SCAN+rVV10 single point of a slab in our DFT code, 7 runs (18 to 42 atoms): 24 to 165 s each on 16 vCPUs (AMD EPYC, Intel Xeon)."]}